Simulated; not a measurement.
{"formula": "BaMoO4", "space_group": "I4_1/a", "property": "point defect", "of": {"defect": "Pm on Ba's site"}, "method": {"name": "r²SCAN supercell at one k-point, searched from several starting structures in PBEsol, relaxed in VASP, given its energies by single points in our DFT code, corrected for its size, and set against HSE06's band edges, with the 4f electrons of Pm held in the core, as many as Pm³⁺ has", "program": "VASP 6.6.1 for the supercells' structures, with our DFT code for their energies, our DFT code for the band edges and the permittivity, and pydefect 0.10.1 for the correction", "known_error": "This sort of defect wasn't checked systematically, but donors' levels deeper than 0.1 eV were 0.4 eV from measured ones on average, and anion vacancies' 0.6 eV; any level at which the 4f shell of Pm gains or loses an electron is missing, and so is any charge that needs one; formation energies were 0.5 eV off for Schottky and Frenkel pairs, nearly all in halides, and a like calculation of neutral oxygen vacancies was 0.8 eV off. All those tests but the oxygen vacancies' had VASP's energies for the supercells, and not our DFT code's. The cells weren't relaxed again in our DFT code, which would usually change the energies only slightly. A capture's relaxation and emission peak are more sensitive to that."}, "notes": ["Charges from +1 to −1 were calculated, in a supercell of 60 atoms whose images lie 10.9 Å apart. There, at one mean-value k-point, away from Γ, VASP relaxed eight defect structures with PBEsol, and then, with r²SCAN, the best at each charge that the defect held. A relaxation stops, often at its first step in the second functional, once it is predicted to gain under 4 meV more in the first or 8 meV in the second, and that gain is counted. One that runs out of steps may have up to 50 meV left. The size correction (after Kumagai and Oba) uses a static permittivity of 8.0 to 10.2 by axis.", "The 4f electrons of Pm are held in the core, so any band edge, level or trapping that they would bring is left out.", "Places off the site weren't searched at a charge of +1, and so small an ion may lie lower at one. Only the nearest neighbours are listed, so longer bonds may be left out. In such a compound of Mo, HSE06's gap may be too wide as well as too narrow, and the levels' depths err with it. The edges' error also passes into the formation energies of charged states, and of those with a shallow or localised carrier.", "The remaining notes are on the crystal's structure and ground state.", "In a wide-gap oxide of Ti, V, Nb, Ta, Mo or W, the gap in r²SCAN is typically 0 to 15% below the measured edge of absorption, by our tests."], "caution": "Some of these results are doubtful; see the notes after them.", "values": {"host_band_gap_eV": 5.58, "stable_charges": [1, 0], "further_charges_may_be_stable": true, "transition_levels": [{"charges": "+1/0", "above_valence_band_eV": 4.26, "below_conduction_band_eV": 1.33, "kind": "electron localised at the defect"}], "formation_energy_with_fermi_level_at_valence_band_top_eV": {"+1": -3.68, "0": 0.58}, "formation_energy_with_fermi_level_in_mid_gap_eV": -0.89, "growth_for_these_energies": {"favours_the_defect": "most", "chemical_potentials_from_elements_at_0_K_eV": {"Pm": -5.85, "Ba": -5.08}, "in_equilibrium_with": ["solid MoO₂ from the Materials Project", "solid Pm₂MoO₆ (structure by analogy)"]}, "unpaired_electrons_outside_4f_shells": {"+1": 0, "0": 1}, "capture_of_a_carrier": {"charge_before": 0, "captures": "hole", "zero_phonon_line_eV": 4.26, "relaxation_energy_eV": 1.03, "mean_phonon_energy_meV": 78, "huang_rhys_factor": 13.1, "classical_barrier_to_nonradiative_capture_eV": 2.54, "emission_peak_if_radiative_eV": 3.23, "emission_width_at_300_K_eV": 0.7}}, "structure": {"origin_choice": 2, "cell": {"a": 5.616, "c": 12.758}, "sites": [["Ba", "4a", 0, 0.25, 0.125], ["Mo", "4b", 0, 0.25, 0.625], ["O", "16f", 0.1208, 0.0177, 0.7025]], "relaxed_in": "r²SCAN", "starting_structure": "a measured one from the Crystallography Open Database"}, "ground_state": {"method": "r²SCAN", "program": "our DFT code", "energy_above_hull_meV_per_atom": 0, "magnetic_order": "none"}, "notes_on_the_results": {"notes": ["Aligned by the mean electrostatic potential, HSE06's valence-band top lies 0.71 eV below r²SCAN's, and its conduction-band bottom 0.38 eV above r²SCAN's, whose gap is 4.49 eV with the supercell's settings. Unless it is said below, a deep level stays put while those edges move, so its depth changes by that edge's shift.", "The formation energies and levels are from single points in our DFT code with r²SCAN, at the same k-point, on the structures that VASP relaxed: the perfect cell's and the defect's at charges of +1, 0 and −1, and also as the trapped electron distorts it. The elements' energies are our DFT code's too, as the chemical potentials are. The structures, the spins, the orbitals that decide which states count and the relaxation that follows a capture are VASP's. So are r²SCAN's own gap and band edges above, and the energy by which the perfect crystal traps a carrier, which therefore compares only roughly with the energies here. Our DFT code holds the 4f electrons of Pm in the core too, with an f projector that was set by agreement with VASP.", "At the level (+1/0) the electron is localised on a single Mo (one with 4 O neighbours). Its energy is taken from the orbital that it fills, in the distorted cell with that orbital empty, since r²SCAN would spread it out, and moves with the conduction-band bottom from r²SCAN to HSE06. It isn't known whether the defect can turn negative, since no starting structure put a second electron into the first one's distortion.", "At a charge of +1, it has 8 O at 2.49 to 2.51 Å, where Ba had 8 O at 2.75 to 2.79 Å. At a charge of 0 the defect has the localised electron. 68% of its orbital is on one Mo, with 22% in all on three O nearby. The Mo's 4 bonds to O, of 1.76 to 1.80 Å, lengthen by between 0.06 and 0.08 Å.", "At a charge of 0 the defect can capture a hole from the valence-band top, which frees 4.26 eV. The atoms then move, by 2.6 amu^½ Å in mass-weighted distance, and give 1.03 eV to phonons, so the emission peaks at 3.23 eV. Of that relaxation, 0.30 eV is the correction for the cell's size, mostly for the ions' polarisation beyond it. The motion and its forces are only those within the cell. By the forces that set off that motion, the phonons' mean energy is 78 meV, and so the Huang–Rhys factor is 13. That makes the band 0.67 eV wide at half its height in the cold, and 0.70 eV at 300 K. The two states' parabolas cross 2.5 eV up, which is the classical barrier to capture without light. Any error in HSE06's gap passes into these energies. Stiff modes rule the phonons' mean energy, so the Huang–Rhys factor is a lower bound. This isn't the light of a transition within Pm's own d or f shells, which wasn't calculated. The hole is taken from its band's edge, though by this method it first traps itself in this crystal, by 0.67 eV, which would lower the zero-phonon line by as much. In our tests in GaN, this method's emission peaks were 0.15 to 0.9 eV too low.", "By this method an electron also traps itself in the perfect crystal, by 0.88 eV, so no more than the rest of its depth binds it to the defect.", "O₂ is taken as no richer than at 1000 K and 1 bar, and all else is at 0 K. With the Fermi level less than 3.68 eV above the valence-band top its energy is below zero, so it would form until it had pushed the Fermi level back.", "The remaining notes are on the crystal's structure and ground state.", "Learned potentials relaxed some other structures of this formula and put them higher, and DFT didn't calculate them, so one may still be lower."]}, "run_times": {"this_property": ["Our DFT code, r²SCAN single point, 2 runs: 4 s (12 atoms, 4×4×4 k-mesh) and 22 s (60 atoms, 1 k-point) on 4 vCPUs.", "Our DFT code, r²SCAN single point, 4 runs (60 atoms, 1 k-point): from 5 s (charged cell) to 9 s (spin-polarised) on 16 vCPUs (Intel Xeon), summing to 27 s.", "Our DFT code, HSE06 single point with band energies (12 atoms, 32 k-points, bands at 1 k-point): 16 s on 16 vCPUs (AMD EPYC).", "Our DFT code, r²SCAN single point with band energies, 2 runs (12 atoms, 5×5×5 k-mesh): 7 s (bands at 4 k-points) and 16 s (bands at 15 k-points) on 4 vCPUs (Intel Xeon).", "Our DFT code, r²SCAN DFPT Γ-point phonons, permittivity and Born charges with their ground state (12 atoms, 4×4×4 k-mesh, 4×4×4 k-mesh for the density and further k-points of its own for the field's response): 12 s on 16 vCPUs (AMD EPYC).", "pydefect, finite-size charge corrections, 17 runs: 2 to 3 s each on 4 vCPUs, summing to 41 s.", "Its runs, timed or not, include those on the perfect crystal, and any on an element, but not those behind its hull of competing phases."]}}